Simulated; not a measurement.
{"formula": "Y2VO5", "space_group": "P2_12_12_1", "property": "phonon spectrum", "method": {"name": "harmonic phonons by finite displacements in r²SCAN+U", "program": "Our DFT code for the forces and phonopy 4.13 for the dynamical matrices, with our own scripts for the force constants, their interpolation and the sums", "known_error": "In our tests of r²SCAN, 11 of 136 crystals with a measured structure had an imaginary mode, and in 7 crystals whose lowest mode was at 20i to 73i cm⁻¹, VASP's lay within 9 cm⁻¹ of it. Those tests had phonopy's usual interpolation, and not this one, which hasn't been tested against measurement. It's least sure for the softest sound waves, which it can make too stiff or too soft, above all in layers, chains or molecules."}, "notes": ["The force constants are from frozen waves at 8 distinct wavevectors, on a superlattice that is at least 7 Å across. One 10.5 Å across wasn't run, since it might have passed our limits on one calculation's memory, time or number of runs.", "The LO–TO splitting is from Born charges and ε∞ found by perturbation theory in our DFT code with PBEsol+U, on the crystal as relaxed in PBEsol+U, with a U of 2.4 eV on V, so the longitudinal modes and the highest frequency are less sure than the rest.", "The optical frequencies at Γ are without the shift of the longitudinal modes.", "The zone's boundary is listed only where a wave doubles the cell.", "A negative frequency is an imaginary one.", "Wavevectors q are in the reciprocal axes of the conventional cell.", "The remaining notes are on the crystal's structure and ground state.", "r²SCAN+U can choose the wrong magnetic order, or give one to a crystal that really has none.", "A U can give moments to a compound with one d electron that really has none, as it does the metal SrVO₃, and VO₂, whose ions really pair.", "With a U, an order of the d orbitals can distort a crystal far more than it really does."], "caution": "Some of these results are doubtful; see the notes after them.", "structure": {"cell": {"a": 3.552, "b": 7.454, "c": 15.397}, "sites": [["Y", "4a", 0.0008, 0.1096, 0.2592], ["Y", "4a", 0.0013, 0.122, 0.9217], ["V", "4a", 0.0267, 0.1243, 0.5787], ["O", "4a", 0.0004, 0.8479, 0.8499], ["O", "4a", 0.001, 0.3439, 0.1721], ["O", "4a", 0.0015, 0.4002, 0.9887], ["O", "4a", 0.0017, 0.493, 0.8241], ["O", "4a", 0.0031, 0.8397, 0.0443]], "relaxed_in": "r²SCAN+U (U = 1 eV on V)", "starting_structure": "a calculated one from the Alexandria database"}, "values": {"has_imaginary_modes": true, "most_imaginary_frequency_cm-1": -53, "most_imaginary_at": "q = (1/2, 1/2, 0)", "highest_frequency_cm-1": 804, "optical_frequencies_at_gamma_cm-1": [49, 50, 73, 79, 85, 91, 96, 106, 113, 115, 126, 132, 139, 140, 150, 151, 152, 153, 157, 168, 172, 177, 178, 182, 184, 193, 198, 203, 207, 222, 223, 232, 241, 245, 260, 279, 293, 300, 304, 306, 311, 314, 319, 331, 338, 338, 342, 349, 350, 358, 360, 363, 366, 375, 381, 384, 388, 389, 399, 400, 408, 413, 414, 416, 421, 429, 435, 441, 452, 452, 459, 459, 460, 463, 464, 484, 489, 507, 543, 577, 583, 587, 589, 590, 596, 621, 638, 650, 667, 722, 752, 758, 785], "highest_longitudinal_frequency_at_gamma_cm-1": 786, "frequencies_at_zone_boundary_cm-1": {"q = (1/2, 1/2, 0)": [-53, -53, -47, -47, 98, 98, 100, 100, 136, 136, 141, 141, 155, 155, 156, 156, 182, 182, 184, 184, 192, 192, 194, 194, 216, 216, 219, 219, 229, 229, 236, 236, 255, 255, 262, 262, 276, 276, 279, 279, 324, 324, 326, 326, 334, 334, 344, 344, 358, 358, 360, 360, 379, 379, 379, 379, 391, 391, 397, 397, 406, 406, 409, 409, 413, 413, 425, 425, 440, 440, 450, 450, 457, 457, 460, 460, 500, 500, 506, 506, 545, 545, 546, 546, 553, 553, 562, 562, 581, 581, 585, 585, 788, 788, 789, 789], "q = (1/2, 1/2, 1/2)": [-51, -51, -51, -51, 100, 100, 100, 100, 136, 136, 136, 136, 158, 158, 158, 158, 181, 181, 181, 181, 193, 193, 193, 193, 217, 217, 217, 217, 231, 231, 231, 231, 263, 263, 263, 263, 276, 276, 276, 276, 324, 324, 324, 324, 340, 340, 340, 340, 360, 360, 360, 360, 380, 380, 380, 380, 394, 394, 394, 394, 405, 405, 405, 405, 420, 420, 420, 420, 447, 447, 447, 447, 458, 458, 458, 458, 503, 503, 503, 503, 544, 544, 544, 544, 559, 559, 559, 559, 583, 583, 583, 583, 789, 789, 789, 789], "q = (1/2, 0, 1/2)": [-38, -38, -18, -18, 69, 69, 100, 100, 134, 134, 143, 143, 159, 159, 165, 165, 170, 170, 187, 187, 194, 194, 202, 202, 204, 204, 213, 213, 231, 231, 236, 236, 253, 253, 266, 266, 268, 268, 279, 279, 324, 324, 327, 327, 340, 340, 345, 345, 353, 353, 356, 356, 365, 365, 377, 377, 394, 394, 403, 403, 408, 408, 412, 412, 418, 418, 425, 425, 444, 444, 460, 460, 466, 466, 474, 474, 487, 487, 494, 494, 516, 516, 549, 549, 563, 563, 565, 565, 567, 567, 597, 597, 788, 788, 789, 789], "q = (1/2, 0, 0)": [-34, -34, -24, -24, 69, 69, 100, 100, 130, 130, 154, 154, 156, 156, 163, 163, 170, 170, 183, 183, 191, 191, 202, 202, 210, 210, 216, 216, 226, 226, 233, 233, 258, 258, 262, 262, 268, 268, 281, 281, 321, 321, 334, 334, 338, 338, 343, 343, 349, 349, 358, 358, 369, 369, 376, 376, 393, 393, 403, 403, 408, 408, 416, 416, 417, 417, 426, 426, 442, 442, 458, 458, 468, 468, 472, 472, 488, 488, 496, 496, 515, 515, 550, 550, 561, 561, 566, 566, 567, 567, 598, 598, 788, 788, 789, 789], "q = (0, 1/2, 0)": [-24, -24, 73, 73, 75, 75, 81, 81, 90, 90, 106, 106, 122, 122, 136, 136, 148, 148, 154, 154, 167, 167, 175, 175, 187, 187, 188, 188, 206, 206, 209, 209, 215, 215, 239, 239, 248, 248, 289, 289, 300, 300, 302, 302, 307, 307, 341, 341, 343, 343, 359, 359, 362, 362, 372, 372, 387, 387, 389, 389, 399, 399, 411, 411, 417, 417, 421, 421, 422, 422, 429, 429, 458, 458, 464, 464, 484, 484, 502, 502, 551, 551, 572, 572, 599, 599, 609, 609, 656, 656, 658, 658, 736, 736, 774, 774], "q = (0, 1/2, 1/2)": [-22, -22, 67, 67, 81, 81, 83, 83, 93, 93, 105, 105, 126, 126, 140, 140, 146, 146, 146, 146, 167, 167, 175, 175, 176, 176, 193, 193, 206, 206, 208, 208, 221, 221, 232, 232, 258, 258, 283, 283, 300, 300, 301, 301, 307, 307, 340, 340, 345, 345, 356, 356, 362, 362, 377, 377, 388, 388, 388, 388, 401, 401, 404, 404, 417, 417, 422, 422, 426, 426, 429, 429, 458, 458, 464, 464, 485, 485, 500, 500, 560, 560, 561, 561, 598, 598, 628, 628, 629, 629, 664, 664, 739, 739, 773, 773], "q = (0, 0, 1/2)": [32, 32, 46, 46, 56, 56, 73, 73, 96, 96, 100, 100, 128, 128, 132, 132, 142, 142, 152, 152, 162, 162, 168, 168, 176, 176, 190, 190, 204, 204, 212, 212, 224, 224, 241, 241, 249, 249, 284, 284, 307, 307, 309, 309, 310, 310, 337, 337, 343, 343, 352, 352, 363, 363, 369, 369, 384, 384, 388, 388, 397, 397, 406, 406, 414, 414, 428, 428, 438, 438, 452, 452, 458, 458, 459, 459, 472, 472, 499, 499, 546, 546, 581, 581, 589, 589, 604, 604, 633, 633, 667, 667, 755, 755, 782, 782]}, "dispersion_cm-1": {"(ζ, 0, 0)": {"ζ = 0": [0, 0, 0, 49, 50, 73, 79, 85, 91, 96, 105, 113, 115, 126, 132, 139, 140, "…", 722, 737, 752, 758, 786], "ζ = 1/4*": [-29, 22, 66, 77, 83, 94, 99, 110, 112, 125, 135, 139, 146, 147, 151, "…", 653, 748, 748, 800, 803], "ζ = 3/8*": [-47, -38, 44, 61, 72, 80, 94, 118, 127, 135, 142, 144, 153, 154, 162, "…", 614, 771, 772, 800, 801], "ζ = 1/2": [-34, -34, -24, -24, 69, 69, 100, 100, 130, 130, 155, 155, 156, 156, 163, 163, 170, 170, 183, 183, 191, 191, 202, 202, 210, 210, 216, 216, 226, 226, "…", 566, 566, 567, 567, 598, 598, 788, 788, 789, 789]}, "(0, ζ, 0)": {"ζ = 0": [0, 0, 0, 49, 50, 73, 79, 85, 91, 96, 106, 113, 115, 126, 132, 139, 142, "…", 669, 722, 758, 765, 785], "ζ = 1/4*": [-11, 38, 39, 43, 77, 81, 83, 84, 90, 91, 97, 109, 114, 121, 134, "…", 665, 726, 747, 771, 780], "ζ = 5/12*": [-28, -4, 62, 66, 79, 81, 84, 86, 89, 90, 100, 111, 118, 121, 127, "…", 659, 733, 740, 773, 775], "ζ = 1/2": [-24, -24, 73, 73, 75, 75, 81, 81, 90, 90, 106, 106, 122, 122, 136, 136, 148, 148, 154, 154, 167, 167, 175, 175, 187, 187, 188, 188, 206, 206, "…", 609, 609, 656, 656, 658, 658, 736, 736, 774, 774]}, "(0, 0, ζ)": {"ζ = 0": [0, 0, 0, 49, 50, 73, 79, 85, 91, 96, 105, 113, 115, 126, 133, 139, 139, "…", 667, 752, 758, 770, 785], "ζ = 1/4*": [16, 24, 36, 44, 51, 66, 68, 92, 95, 96, 100, 106, 118, 127, 136, "…", 668, 753, 756, 775, 785], "ζ = 1/2": [32, 32, 46, 46, 56, 56, 73, 73, 96, 96, 100, 100, 128, 128, 132, 132, 142, 142, 152, 152, 162, 162, 168, 168, 176, 176, 190, 190, 204, 204, "…", 604, 604, 633, 633, 667, 667, 755, 755, 782, 782]}}, "density_of_states": {"bin_width_cm-1": 50, "percent_of_modes": [1, 5, 8, 11, 10, 6, 9, 12, 11, 7, 6, 4, 3, 1, 1, 3, 1], "percent_imaginary": 1.8}, "mean_frequency_cm-1": null, "zero_point_energy_meV_per_atom": null, "vibrational_entropy_J_per_K_mol_atoms": null, "isochoric_heat_capacity_J_per_K_mol_atoms": null}, "ground_state": {"method": "r²SCAN+U", "program": "our DFT code", "energy_above_hull_meV_per_atom": 52, "magnetic_order": "ferromagnetic", "kind_of_order_is_decided_in_this_method": false}, "notes_on_the_results": {"notes": ["For the interpolation, each force constant, apart from the dipoles' part, which is summed by Ewald's method, is shared among its pair's periodic images, with weights that fall as the seventh power of their distance, and the shares are then adjusted to meet Born and Huang's conditions of rotational invariance and zero stress. That leaves the modes at the superlattice's own wavevectors as they were calculated.", "There are imaginary modes at 6 of the 8 wavevectors that were calculated. The lowest calculated mode is 53i cm⁻¹ at q = (1/2, 1/2, 0). It has 73% of its kinetic energy on Y and 26% on O. Y moves furthest. So the crystal would distort at 0 K, unless zero-point motion prevents it. Heat can make such a structure stable, which harmonic phonons can't show.", "The sums over the modes don't count as values, since they need every mode to be real. With every imaginary mode, which is 1.8% of all, taken as a real one of the same size, the sums over the zone give a mean frequency of 342 cm⁻¹, a zero-point energy of 63.6 meV per atom, and at 298 K an entropy of 20.1 and a heat capacity of 19.5 J/(K·mol of atoms).", "The forces are those of its calculated ferromagnetic order at 0 K.", "Its d or f orbitals are ordered, and how its modes split depends on which of their states the search found.", "The dispersion's lines are in the reciprocal axes of the conventional cell, and run from Γ up to the wave that doubles the primitive cell. A point with * is interpolated, which is least sure for the lowest branches, and can make a real mode imaginary, or an imaginary one real. At ζ = 0 the longitudinal modes have their shift for that direction. On a superlattice under 10 Å across, a low mode with * can be off by half or more, as one was in our test of HfVGe. Only the lowest and the highest modes are listed, and … stands for the rest.", "The remaining notes are on the crystal's structure and ground state.", "The crystal's relaxation began in space group Pnma with 32 atoms in the primitive cell, and didn't keep that symmetry.", "The magnetic order is undecided, since the lowest states are too close to rank with confidence.", "The gap depends on the order: in r²SCAN+U and on the same k-points, another state, with opposed spins and no net moment, has a gap that is 0.06 eV wider."]}, "run_times": {"this_property": ["Our DFT code, r²SCAN+U single point, 219 runs (spin-polarised): from 48 s (32 atoms, 96 k-points) to 4.8 min (64 atoms, 48 k-points) on 16 vCPUs, summing to 9.3 h.", "Our DFT code, PBEsol+U single point, 2 runs (32 atoms, 30 k-points, spin-polarised): 45 to 46 s each on 4 vCPUs (Intel Xeon).", "Our DFT code, PBEsol+U single point (32 atoms, 96 k-points, spin-polarised): 34 s on 16 vCPUs (AMD EPYC).", "Our DFT code, PBEsol+U search for the lowest filling of the orbitals (32 atoms, 8 k-points, spin-polarised, light settings): 96 s on 4 vCPUs (Intel Xeon).", "Our DFT code, PBEsol+U relaxation (32 atoms, 30 k-points, spin-polarised, 8 steps): 42 s on 16 vCPUs (AMD EPYC).", "Our DFT code, PBEsol+U single point with band energies, 2 runs (32 atoms, 96 k-points, spin-polarised): 36 s (bands at 18 k-points) and 49 s (bands at 39 k-points) on 16 vCPUs (AMD EPYC).", "Our DFT code, PBEsol+U DFPT permittivity and Born charges with their ground state (32 atoms, 72 k-points, further k-points of its own for the field's response, spin-polarised): 3.6 min on 16 vCPUs (Intel Xeon).", "phonopy, phonon spectrum and thermal properties from given force constants (32 atoms): 16 s on 4 vCPUs (Intel Xeon).", "phonopy, phonon spectrum and thermal properties from given force constants (32 atoms): 1.7 min on 1 vCPU (Intel Xeon).", "phonopy, phonon density of states from given force constants (32 atoms): 15 s on 1 vCPU (Intel Xeon).", "phonopy, phonon dispersion from given force constants (32 atoms): 2 s on 1 vCPU (Intel Xeon).", "Together these used 151 vCPU-hours."]}}